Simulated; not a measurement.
{"formula": "Sr2YbPaO6", "space_group": "R-3m", "property": "orbital make-up of the electronic states", "method": {"name": "r²SCAN, with Löwdin's projections of the states", "program": "our DFT code", "known_error": "In our tests on 61 crystals, our DFT code and VASP agreed within 0.05 eV on a centre and 1 point on a share nine times in ten, but another choice of orbitals often changes a share by 10 to 60% of itself, and typically moves a centre by 0.1 eV, or by 0.3 for an early metal's d and 0.7 for a metal's p."}, "notes": ["Our DFT code projects the states on free atoms' orbitals, made orthogonal by Löwdin's method, and our own script averages over energy, so counts and shares are approximate.", "A shell's centre is the mean energy of the middle 80% of its filled states, over all its element's atoms, and its marks are the means around their 10% and 90% points. Its count includes its share of the bonds, so a formally empty shell has one too.", "What a shell has below the lowest energy that is counted, as in the 2s bands of N, O and F, is left out, so its count can be short.", "Energies are from the valence-band top, and states are counted down to −12 eV. A shell may have gaps between its marks, so its centre is a mean and needn't be a level. Weight in a distant band can pull a mark far out, and the centre too.", "In reality the 5f states of Pa are much changed by spin–orbit coupling and by correlation, which are left out, so their figures are only a rough guide.", "The shares of the highest filled and the lowest empty state are means over any states that are degenerate with them. Those within 0.3 eV can differ, since a flatter band nearby can outweigh that state.", "The rest of the states lies in shells that aren't named, such as most elements' outer s, or in no orbital, as between the atoms. Most metals' empty p shells aren't projected on, so their neighbours' counts and shares take in part of that weight.", "The empty d shell of Sr is projected on for the shares, and not for the counts.", "The d shells of Sr, Yb and Pa are wide enough to take in part of the neighbours' states, so their weight in the filled states can be too high.", "These states are calculated without spin–orbit coupling, which would split Yb 4f.", "The remaining notes are on the crystal's structure and ground state.", "Few compounds of Pa have been made, so a missing competing phase is likelier than usual.", "r²SCAN binds trivalent Yb too weakly, by about 0.6 eV for each Yb atom beyond its usual error, and divalent YbCl₂ by 0.4, in our tests against measurement. It also puts Yb's filled 4f levels too high, which narrows the gap of a compound of divalent Yb or closes it.", "Beside the open 4f shell of trivalent Ce, Eu or Yb, the gap in r²SCAN usually opens at the 4f levels, and was 4 to 8 times too narrow in our tests on five oxides.", "With spin–orbit coupling a gap in r²SCAN is usually too narrow, so it needn't be nearer the real one than the gap without.", "r²SCAN can choose the wrong magnetic order, or give one to a crystal that really has none."], "caution": "The crystal's structure or ground state is in some doubt; see the notes after the results.", "structure": {"cell": {"a": 6.082, "c": 15.252}, "sites": [["Sr", "6c", 0, 0, 0.2725], ["Yb", "3a", 0, 0, 0], ["Pa", "3b", 0, 0, 0.5], ["O", "18h", 0.1589, 0.8411, 0.5895]], "relaxed_in": "r²SCAN", "starting_structure": "a guess, made by putting other elements into a known structure and scaling its cell"}, "values": {"filled_shells": {"Yb 5d": {"electrons_per_atom": 1.3, "centre_eV": -3.42, "lower_mark_eV": -4.3, "upper_mark_eV": -2.2}, "Yb 4f": {"electrons_per_atom": 13.0, "centre_eV": -1.29, "lower_mark_eV": -2.6, "upper_mark_eV": -0.3}, "Pa 6d": {"electrons_per_atom": 1.7, "centre_eV": -3.81, "lower_mark_eV": -4.3, "upper_mark_eV": -2.8}, "Pa 5f": {"electrons_per_atom": 1.6, "centre_eV": -2.49, "lower_mark_eV": -3.4, "upper_mark_eV": -1.1}, "O 2p": {"electrons_per_atom": 4.9, "centre_eV": -2.69, "lower_mark_eV": -4.1, "upper_mark_eV": -1.3}}, "shares_within_0.3_eV_of_the_valence_band_top_percent": {"Yb 4f": 83, "O 2p": 13, "Pa 5f": 2, "the rest": 2}, "shares_within_0.3_eV_of_the_conduction_band_bottom_percent": {"Yb 4f": 90, "O 2p": 6, "Pa 5f": 2, "the rest": 1}, "shares_of_the_highest_filled_state_percent": {"Yb 4f": 63, "O 2p": 28, "Pa 5f": 4, "the rest": 4}, "shares_of_the_lowest_empty_state_percent": {"Yb 4f": 95, "O 2p": 4, "the rest": 1}, "other_spins_edge_below_the_valence_band_top_eV": 0.44, "other_spins_edge_above_the_conduction_band_bottom_eV": 2.03, "top_and_bottom_have_opposite_spins": false}, "ground_state": {"method": "r²SCAN", "program": "our DFT code", "energy_above_hull_meV_per_atom": 102, "magnetic_order": "ferromagnetic", "kind_of_order_is_decided_in_this_method": false}, "notes_on_the_results": {"notes": ["The remaining notes are on the crystal's structure and ground state.", "The crystal's relaxation began in space group Fm-3m with 10 atoms in the primitive cell, and didn't keep that symmetry.", "The magnetic order is undecided, since the lowest states are too close to rank with confidence.", "The gap depends on the order: in r²SCAN and on the same k-points, another state, with opposed spins and no net moment, has a gap that is 0.13 eV wider."]}, "run_times": {"this_property": ["Our DFT code, r²SCAN single point with density of states, 2 runs (10 atoms, 7×7×7 k-mesh, 13×13×13 k-mesh for the density of states, spin-polarised): 40 to 70 s each on 16 vCPUs (Intel Xeon).", "Of these, the runs added for the analysis of the shells (methods run: r²SCAN) used 11 vCPU-minutes.", "Of these, the runs added for the analysis of the band edges (methods run: r²SCAN) used 19 vCPU-minutes.", "A calculation may also rest on runs that weren't added for it."]}}